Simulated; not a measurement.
{"formula": "MgP2", "space_group": "P4_32_12", "property": "point defect", "of": {"defect": "As on P's site", "site": ["P", "8b", 0.196, 0.7199, 0.436]}, "method": {"name": "r²SCAN supercell at one k-point, searched from several starting structures in PBEsol, corrected for its size, and set against HSE06's band edges", "program": "VASP 6.6.1, with our DFT code for the band edges and the permittivity, and pydefect 0.10.1 for the correction"}, "notes": ["An electron that might trap itself beside it wasn't sought. Only the nearest neighbours are listed, so longer bonds may be left out.", "The remaining notes are on the crystal's structure and ground state.", "The gap in r²SCAN is typically 20 to 30% too narrow, by our tests."], "caution": "Some of these results are doubtful; see the notes after them.", "structure": {"cell": {"a": 5.31, "c": 19.639}, "sites": [["Mg", "8b", 0.1256, 0.3535, 0.1991], ["P", "8b", 0.0191, 0.0225, 0.6272], ["P", "8b", 0.196, 0.7199, 0.436]], "relaxed_in": "r²SCAN", "starting_structure": "a guess, made by putting other elements into another crystal's structure, and relaxing or resizing it with learned potentials"}, "values": {"host_band_gap_eV": 2.15, "stable_charges": [0], "transition_levels": [], "formation_energy_with_fermi_level_at_valence_band_top_eV": {"+2": 0.81, "0": 0.13}, "formation_energy_with_fermi_level_in_mid_gap_eV": 0.13, "growth_for_these_energies": {"favours_the_defect": "most", "chemical_potentials_from_elements_at_0_K_eV": {"As": -0.11, "P": -0.19}, "in_equilibrium_with": ["the phases into which the crystal would decompose, in its place", "solid Mg₃P₂ from the Materials Project", "solid Mg₃As₂ from the Materials Project"]}}, "ground_state": {"method": "r²SCAN", "program": "our DFT code", "energy_above_hull_meV_per_atom": 60, "magnetic_order": "none"}, "notes_on_the_results": {"notes": ["Charges from +2 to −2 were calculated, in a supercell of 96 atoms whose images lie 10.6 Å apart. There, at one mean-value k-point, away from Γ, VASP relaxed 18 defect structures with PBEsol, and then, with r²SCAN, the best at each charge that the defect held. A relaxation stops, often at its first step in the second functional, once it is predicted to gain under 4 meV more in the first or 8 meV in the second, and that gain is counted. One that runs out of steps may have up to 50 meV left. The size correction (after Kumagai and Oba) uses a static permittivity of 8.1 to 8.8 by axis. Of two sites it is on the one that is lowest at a charge of 0, by 0.01 eV in PBEsol. Its other charges were started only there, and on another site its levels may differ.", "Aligned by the mean electrostatic potential, HSE06's valence-band top lies 0.32 eV below r²SCAN's, and its conduction-band bottom 0.16 eV above r²SCAN's, whose gap is 1.67 eV with the supercell's settings. Unless it is said below, a deep level stays put while those edges move, so its depth changes by that edge's shift.", "The defect is neutral at every Fermi level, with no level in the gap. No positive state was found to be stable in the gap (though the crossing (+2/0) lies only 0.34 eV inside the valence band).", "At a charge of 0, it has 2 P at 2.29 to 2.33 Å and 2 Mg at 2.61 to 2.66 Å, where P had 2 P at 2.17 to 2.22 Å and 2 Mg at 2.55 to 2.60 Å.", "At a charge of +2 it or the atoms near it can rearrange, but the best such structure that was found misses being stable by 0.68 eV where it comes nearest: it has 3 P at 2.32 to 2.56 Å and 1 Mg at 2.81 Å, where P had 2 P at 2.17 to 2.22 Å and 2 Mg at 2.55 to 2.60 Å (of which 1 Mg is now 2.89 Å away), and one P atom has moved 1.1 Å towards the defect's site.", "These energies put the crystal 60 meV per atom above its competing phases of other formulas, so it is taken as level with them, which narrows the chemical potentials' range or fixes them.", "No growth is in equilibrium with so unstable a crystal. Its own atoms' chemical potentials are on average 0.06 eV higher than those that are used, and one element's may be many times that, which would shift the formation energies, but not the levels."], "on_the_method": {"known_error": "This sort of defect wasn't checked systematically, but donors' levels deeper than 0.1 eV were 0.4 eV from measured ones on average, and anion vacancies' 0.6 eV; formation energies were 0.5 eV off for Schottky and Frenkel pairs, nearly all in halides, and a like calculation of neutral oxygen vacancies was 0.8 eV off."}}, "run_times": {"this_property": ["Our DFT code, r²SCAN single point (24 atoms, 18 k-points): 14 s on 4 vCPUs (AMD EPYC).", "Our DFT code, HSE06 single point with band energies (24 atoms, 18 k-points, bands at 3 k-points): 2.5 min on 16 vCPUs (Intel Xeon).", "Our DFT code, r²SCAN single point with band energies (24 atoms, 36 k-points, bands at 4 k-points): 16 s on 4 vCPUs (AMD EPYC).", "Our DFT code, r²SCAN DFPT Γ-point phonons, permittivity and Born charges with their ground state (24 atoms, 32 k-points, further k-points of its own for the field's response): 2.0 min on 16 vCPUs (AMD EPYC).", "pydefect, finite-size charge corrections, 14 runs: 2 to 3 s each on 4 vCPUs (AMD EPYC), summing to 41 s.", "Its runs, timed or not, include those on the perfect crystal, and any on an element, but not those behind its hull of competing phases."]}}